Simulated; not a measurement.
{"formula": "Hf2ON2", "space_group": "C2", "property": "spin–orbit splittings at the band edges", "method": {"name": "r²SCAN with spin–orbit coupling", "program": "dft", "known_error": "In our tests on 11 semiconductors with no atom heavier than tellurium, r²SCAN's split-off energies were typically 5% under the measured ones (in Carrier and Wei, arXiv:cond-mat/0403409), while its gaps are usually too narrow, and its spin splittings have had only one test against measurement (Sakano et al., arXiv:1205.3005)."}, "notes": ["The bands, and so the gap, were made self-consistent with spin–orbit coupling, with no atom moved.", "Coordinates of k are in the reciprocal axes of the conventional cell.", "The remaining notes are on the crystal's structure and ground state.", "The gap in r²SCAN is typically 20 to 30% too narrow, by our tests."], "structure": {"cell": {"a": 9.511, "b": 5.415, "c": 10.282, "beta": 108.56}, "sites": [["Hf", "4c", 0.0569, 0, 0.1608], ["Hf", "4c", 0.0607, 0.4874, 0.6601], ["Hf", "4c", 0.2016, 0.9967, 0.5899], ["Hf", "4c", 0.2098, 0.4951, 0.0881], ["O", "2a", 0, 0.312, 0], ["O", "2b", 0, 0.822, 0.5], ["O", "4c", 0.0966, 0.663, 0.2587], ["N", "4c", 0.104, 0.1569, 0.7569], ["N", "4c", 0.1474, 0.8549, 0.0029], ["N", "4c", 0.1508, 0.3632, 0.5048], ["N", "4c", 0.2471, 0.2122, 0.2508]], "relaxed_in": "r²SCAN", "starting_structure": "a calculated one from the Materials Project"}, "values": {"r²SCAN_gap_without_the_coupling_eV": 2.79, "r²SCAN_gap_with_the_coupling_eV": 2.75, "valence_top_at": "near k = (0, 0.56, 0)", "conduction_bottom_at": "near k = (0, 0.56, 0)", "valence_spin_splitting_meV": 38, "conduction_spin_splitting_meV": 34}, "ground_state": {"method": "r²SCAN", "program": "dft", "energy_above_hull_meV_per_atom": 76, "magnetic_order": "none"}, "notes_on_the_results": {"notes": ["Without the coupling, neither edge is a threefold level that lies clear of the other bands, so no split-off energy is given.", "Spins at the valence edge: the band's two branches lie 38 meV apart, with their spins along [0 1 0]. The edge is a valley away from the k-points at which time reversal makes them meet, so it has no linear coefficient. Of such points the band comes nearest to the edge at the zone-boundary point k = (1, 0, 0), 34 meV lower, near which its branches part by 2αk, with α of 0.12 eV Å roughly along [1 0 0] and 0.06 across it.", "Spins at the conduction edge: the band's two branches lie 34 meV apart, with their spins along [0 1 0]. The edge is a valley away from the k-points at which time reversal makes them meet, so it has no linear coefficient. Of such points the band comes nearest to the edge at the zone-boundary point k = (1, 0, 0), 107 meV higher, near which its branches part by 2αk, with α of 0.27 eV Å roughly along [0 0 1] and next to nothing across it.", "The remaining notes are on the crystal's structure and ground state.", "The crystal lies 76 meV per atom above another structure of this formula, one from the Materials Project in space group P1."]}, "run_times": {"this_property": ["r²SCAN+SOC single point with band energies (20 atoms, 50 k-points, with a search for the band edges over many further k-points): 2.5 min on 16 vCPUs (Intel Xeon)."]}}